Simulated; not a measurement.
{"formula": "Ta3N5", "space_group": "Cmcm", "property": "a dopant's or impurity's charge states, levels and formation energy", "of": {"defect": "Zn on Ta's site", "site": ["Ta", "8f", 0, 0.1334, 0.56]}, "series": ["Guests on Ta's site in Ta3N5 (Cmcm)", "Zn on Ta's site in different crystals"], "results": {"r²SCAN": {"method": {"name": "r²SCAN supercell at one k-point, searched from several starting structures in PBEsol, corrected for its size, and set against HSE06's band edges, with the energies of the states that are stable or nearly so from a larger supercell of 160 atoms", "program": "VASP 6.6.1 for the supercells and the alignment of the band edges, and our DFT code for the host's permittivities, gap in HSE06 and competing phases, with our own scripts for the search, the relaxations and the size correction", "known_error": "As it's run here, against 16 measured levels of s and p elements on a site (12 in Si or Ge), this method was 0.09 eV off on average, or 7% of the gap (34% at worst), where guessing mid-gap is 31% off. That passed our mark. It gave no value for 2 more. The tests of the method as it's run here weren't blind: the calculation, and our rules for which values count, were refined after results on those cases had been seen, though nothing was fitted to them. Formation energies were checked only for 8 interstitial 3d metals in Si, and were 0.43 eV (16%) from measured ones on average, and mostly too low.", "formation_energies": "They are VASP's, all raised by 0.02 eV, which is our DFT code's difference from it on single points at a charge of −3, each with its own elements. That is because VASP's PAW files here are lighter."}, "values": {"host_band_gap_in_HSE06_eV": 2.27, "stable_charges": null, "transition_levels": [{"charges": "+1/0", "above_valence_band_eV": 0.97, "below_conduction_band_eV": 1.3}, {"charges": "0/-1", "above_valence_band_eV": null, "below_conduction_band_eV": null}, {"charges": "-1/-3", "above_valence_band_eV": null, "below_conduction_band_eV": null}], "formation_energy_with_fermi_level_at_valence_band_top_eV": {"+1": 3.87, "0": 4.84, "-1": null, "-2": 7.41, "-3": 8.18}, "formation_energy_with_fermi_level_in_mid_gap_eV": null, "growth_for_these_energies": {"chemical_potentials_from_elements_at_0_K_eV": {"Zn": 0.0, "Ta": -1.74}, "in_equilibrium_with": ["elemental Zn", "solid Ta₃N₄ (structure from our own calculations)"]}, "unpaired_electrons": {"+1": 0, "0": 1, "-1": 0, "-3": 0}, "capture_of_a_carrier": {"charge_before": 1, "captures": "electron", "zero_phonon_line_eV": 1.3, "relaxation_energy_eV": 0.7, "mean_phonon_energy_meV": 91, "huang_rhys_factor": null, "classical_barrier_to_nonradiative_capture_eV": 0.13, "emission_peak_if_radiative_eV": null, "emission_width_at_300_K_eV": null}}, "bader_charges": {"method": "Bader's partition of r²SCAN's density in our DFT code, on VASP's structures and spins, in units of e. They are usually much smaller than formal charges.", "by_the_cell's_charge": {"+1": {"guest": 1.26, "atom_that_it_replaces": 2.69, "nearest_neighbours": [{"element": "N", "count": 4, "mean_charge": -1.57, "in_the_perfect_crystal": -1.64}]}, "0": {"guest": 1.26, "atom_that_it_replaces": 2.69, "nearest_neighbours": [{"element": "N", "count": 5, "mean_charge": -1.59, "in_the_perfect_crystal": -1.65}]}, "−3": {"guest": 1.25, "atom_that_it_replaces": 2.69, "nearest_neighbours": [{"element": "N", "count": 4, "mean_charge": -1.57, "in_the_perfect_crystal": -1.61}]}}}, "second_code": {"method": "Our DFT code repeated the stable states in r²SCAN as single points on VASP's structures and spins, with its own PAW files and its own energies of the elements. It then searched each for a lower electronic state, with the spin free and the atoms held. The structures, the band edges, any change in a larger supercell and any hydrogen-like estimate are taken from the first calculation, so those aren't checked.", "levels_above_valence_band": {"(+1/0)": {"VASP_eV": 0.97, "dft_eV": 1.02, "difference_as_percent_of_the_gap": 2.1}}, "search_by_charge": {"+1": "It found no state more than 0.05 eV lower.", "0": "It found no state more than 0.05 eV lower.", "−3": "It found no state more than 0.05 eV lower."}}, "g0w0": {"method": "Our DFT code ran G₀W₀ from r²SCAN, without spin–orbit coupling, on the host's own cell, with a k-mesh of 4×4×2, and on the defect's closed shells, with the supercell's 80 sites and one k-point. A closed shell's quasiparticle gives the level with the atoms held, and our own code corrects that for the cell's size, taking its charge as a point. VASP's energy of the relaxation that follows is added where an electron leaves, and subtracted where one arrives. A level that takes several electrons at once is the mean of its steps. These levels weren't converged in the cell's size or checked against measurements, and a d or f level can depend strongly on the functional from which G₀W₀ starts.", "host's_gap_eV": 2.08, "levels": {"(+1/0)": {"r²SCAN's_level_as_percent_of_HSE06's_gap": 43, "G₀W₀'s_level_above_its_valence_band_eV": 0.94, "as_percent_of_its_gap": 45, "steps": [{"from_charge": 1, "to_charge": 0, "G₀W₀'s_level_with_the_atoms_held_eV": 1.6, "r²SCAN's_relaxation_energy_eV": 0.7, "change_in_a_larger_supercell_eV": 0.04}]}}}}, "HSE06": {"method": {"name": "HSE06 supercell at one k-point, with the atoms relaxed from where r²SCAN left them after a search in PBEsol, and corrected for its size, with r²SCAN's changes of energy in a larger supercell of 160 atoms", "program": "Our DFT code, after the semilocal runs in VASP 6.6.1, with our own scripts for the search, the relaxations and the size correction", "known_error": "As it's run here, against 18 measured levels of s and p elements on a site (13 in Si or Ge), this method was 0.08 eV off on average, or 9% of the gap (36% at worst), and mostly too high, where guessing mid-gap is 32% off. That passed our mark. The tests of the method as it's run here weren't blind: the calculation, and our rules for which values count, were refined after results on those cases had been seen, though nothing was fitted to them."}, "values": {"host_band_gap_eV": 2.27, "stable_charges": null, "transition_levels": [{"charges": "+1/0", "above_valence_band_eV": 1.15, "below_conduction_band_eV": 1.12}, {"charges": "0/-3", "above_valence_band_eV": null, "below_conduction_band_eV": null}], "capture_of_a_carrier": {"charge_before": 0, "captures": "hole", "zero_phonon_line_eV": 1.15, "relaxation_energy_eV": 0.89, "mean_phonon_energy_meV": 97, "huang_rhys_factor": null, "classical_barrier_to_nonradiative_capture_eV": 0.02, "emission_peak_if_radiative_eV": null, "emission_width_at_300_K_eV": null}}}, "DD-RSH-CAM": {"method": {"name": "DD-RSH-CAM supercell at one k-point, with the atoms relaxed from where r²SCAN left them after a search in PBEsol, and corrected for its size, with r²SCAN's changes of energy in a larger supercell of 160 atoms", "program": "Our DFT code, after the semilocal runs in VASP 6.6.1, with our own scripts for the search, the relaxations and the size correction", "known_error": "As it's run here, against 16 measured levels of s and p elements on a site (13 in Si or Ge), this method was 0.10 eV off on average, or 10% of the gap (42% at worst), and mostly too high, where guessing mid-gap is 31% off. That passed our mark. It gave no value for 2 more. The tests of the method as it's run here weren't blind: the calculation, and our rules for which values count, were refined after results on those cases had been seen, though nothing was fitted to them."}, "values": {"host_band_gap_eV": 2.31, "stable_charges": null, "transition_levels": [{"charges": "+1/0", "above_valence_band_eV": 1.23, "below_conduction_band_eV": 1.08}, {"charges": "0/-3", "above_valence_band_eV": null, "below_conduction_band_eV": null}], "capture_of_a_carrier": {"charge_before": 0, "captures": "hole", "zero_phonon_line_eV": 1.23, "relaxation_energy_eV": 0.89, "mean_phonon_energy_meV": 98, "huang_rhys_factor": null, "classical_barrier_to_nonradiative_capture_eV": 0.03, "emission_peak_if_radiative_eV": null, "emission_width_at_300_K_eV": null}}}}, "agreement": "This defect has no settled list of stable charges in r²SCAN, HSE06 or DD-RSH-CAM, so the functionals aren't compared on those, or on whether it has donor or acceptor levels. The one level that can be compared is (+1/0): r²SCAN, HSE06 and DD-RSH-CAM put it 43%, 51% and 53% of the way up their gaps, and differ by 10% of the gap. Levels that aren't settled in r²SCAN, HSE06 and DD-RSH-CAM are left out of this comparison, and may differ more. These results aren't independent: the hybrids start from r²SCAN's structures and spins, or from each other's, and try no other charge, and r²SCAN takes HSE06's band edges.", "explaining_quantities": {"about": "These are for the first supercell, and the charges that came out stable, except those whose energy is only an estimate. Each functional relaxes from the last one's structure, and stops once it's predicted to gain under 8 meV more (16 in r²SCAN, after its first step), so distances may be a few hundredths of an Å off its own minimum, or still the last one's. One k-point can split bonds that should be equal, by as much as 6% for a soft centre in a narrow gap, and so a splitting of that size doesn't show a real distortion. A guest's move off its site may be false too. Orbitals are Kohn–Sham ones at the supercell's one k-point, which misses the band edges, and count from that functional's own valence-band top with no correction for the cell's charge, so they aren't transition levels. The nearest atoms needn't all be bonded.", "host_band_edges_on_r²SCAN's_structure_with_the_mean_potentials_aligned": {"r²SCAN": {"valence_band_top_eV": 0.0, "conduction_band_bottom_eV": 1.58}, "HSE06": {"valence_band_top_eV": -0.42, "conduction_band_bottom_eV": 1.85}}, "host_static_permittivity_in_r²SCAN_principal_values": [33.6, 38.1, 57.0], "r²SCAN": {"moments_and_shares": "within VASP's atomic spheres", "nearest_atoms_of_the_replaced_atom_Å": {"N": [1.95, 2.03, 2.03, 2.04, 2.23, 2.26]}, "by_charge": {"+1": {"is_settled": false, "nearest_atoms_Å": {"N": [1.94, 2.05, 2.05, 2.12, 2.46, 3.07]}, "guest_off_its_site_Å": 0.25, "largest_move_of_a_host_atom_Å": 0.79, "the_cell's_moment_μB": 0, "highest_filled_orbital": {"eV": -0.19, "percent_on_the_guest": 2}, "lowest_empty_orbital": {"eV": 0.87, "percent_on_the_guest": 0}}, "0": {"is_settled": false, "nearest_atoms_Å": {"N": [1.94, 2.06, 2.06, 2.13, 2.36, 3.05]}, "guest_off_its_site_Å": 0.24, "largest_move_of_a_host_atom_Å": 0.77, "the_cell's_moment_μB": 1, "moment_on_the_guest_μB": 0.0, "highest_filled_orbital": {"eV": 0.11, "percent_on_the_guest": 0}, "lowest_empty_orbital": {"eV": 1.28, "percent_on_the_guest": 0}}, "-3": {"is_settled": false, "no_atom_moved_in_this_functional": true, "nearest_atoms_Å": {"N": [1.95, 2.06, 2.07, 2.18, 2.44, 2.62]}, "guest_off_its_site_Å": 0.13, "largest_move_of_a_host_atom_Å": 0.23, "the_cell's_moment_μB": 0, "highest_filled_orbital": {"eV": -0.02, "percent_on_the_guest": 9}, "lowest_empty_orbital": {"eV": 2.15, "percent_on_the_guest": 0}}}}, "HSE06": {"moments_and_shares": "Hirshfeld's and Voronoi's, in our DFT code", "nearest_atoms_of_the_replaced_atom_Å": {"N": [1.95, 2.03, 2.04, 2.04, 2.23, 2.25]}, "by_charge": {"+1": {"is_settled": false, "nearest_atoms_Å": {"N": [1.96, 2.07, 2.08, 2.12, 2.48, 3.1]}, "guest_off_its_site_Å": 0.28, "largest_move_of_a_host_atom_Å": 0.8, "the_cell's_moment_μB": 0, "highest_filled_orbital": {"eV": -0.21, "percent_on_the_guest": 1}, "lowest_empty_orbital": {"eV": 1.99, "percent_on_the_guest": 0}}, "0": {"is_settled": false, "nearest_atoms_Å": {"N": [1.96, 2.08, 2.08, 2.13, 2.37, 3.06]}, "guest_off_its_site_Å": 0.25, "largest_move_of_a_host_atom_Å": 0.78, "the_cell's_moment_μB": 1, "moment_on_the_guest_μB": 0.0, "highest_filled_orbital": {"eV": 0.24, "percent_on_the_guest": 0}, "lowest_empty_orbital": {"eV": 2.25, "percent_on_the_guest": 0}}, "-3": {"is_settled": false, "nearest_atoms_Å": {"N": [1.96, 2.08, 2.09, 2.18, 2.43, 2.61]}, "guest_off_its_site_Å": 0.12, "largest_move_of_a_host_atom_Å": 0.24, "the_cell's_moment_μB": 0, "highest_filled_orbital": {"eV": -0.13, "percent_on_the_guest": 3}, "lowest_empty_orbital": {"eV": 2.87, "percent_on_the_guest": 0}}}}, "DD-RSH-CAM": {"moments_and_shares": "Hirshfeld's and Voronoi's, in our DFT code", "nearest_atoms_of_the_replaced_atom_Å": {"N": [1.95, 2.03, 2.04, 2.04, 2.23, 2.25]}, "by_charge": {"+1": {"is_settled": false, "nearest_atoms_Å": {"N": [1.97, 2.09, 2.09, 2.12, 2.44, 3.09]}, "guest_off_its_site_Å": 0.26, "largest_move_of_a_host_atom_Å": 0.8, "the_cell's_moment_μB": 0, "highest_filled_orbital": {"eV": -0.2, "percent_on_the_guest": 0}, "lowest_empty_orbital": {"eV": 2.11, "percent_on_the_guest": 0}}, "0": {"is_settled": false, "nearest_atoms_Å": {"N": [1.98, 2.09, 2.09, 2.14, 2.34, 3.04]}, "guest_off_its_site_Å": 0.23, "largest_move_of_a_host_atom_Å": 0.77, "the_cell's_moment_μB": 1, "moment_on_the_guest_μB": 0.0, "highest_filled_orbital": {"eV": 0.25, "percent_on_the_guest": 0}, "lowest_empty_orbital": {"eV": 2.33, "percent_on_the_guest": 0}}, "-3": {"is_settled": false, "nearest_atoms_Å": {"N": [1.98, 2.1, 2.1, 2.19, 2.4, 2.59]}, "guest_off_its_site_Å": 0.1, "largest_move_of_a_host_atom_Å": 0.23, "the_cell's_moment_μB": 0, "highest_filled_orbital": {"eV": -0.13, "percent_on_the_guest": 2}, "lowest_empty_orbital": {"eV": 2.91, "percent_on_the_guest": 0}}}}}, "structure": {"host": {"relaxed_in": "r²SCAN", "relaxed_by": "our DFT code", "cell": {"a": 3.872, "b": 10.262, "c": 10.298}, "sites": [["Ta", "4c", 0, 0.1966, 0.25], ["Ta", "8f", 0, 0.1334, 0.56], ["N", "4c", 0, 0.763, 0.25], ["N", "8f", 0, 0.047, 0.1187], ["N", "8f", 0, 0.3079, 0.0741]], "starting_structure": "a measured one from the Crystallography Open Database"}, "defect_in_r²SCAN": {"supercell_vectors_Å": [[0.0, -10.262, 0.0], [0.0, 0.0, 10.298], [-9.681, -5.131, 0.0]], "the_16_nearest_atoms_from_the_guest_by_charge_Å": {"+1, not settled": [["N", 0.0, -1.92, 0.27], ["N", 1.96, 0.6, -0.1], ["N", -1.96, 0.6, -0.09], ["N", -0.01, 1.1, 1.81], ["N", -0.01, 1.8, -1.67], ["N", -0.02, -1.19, -2.83], ["Ta", 2.01, 1.68, 1.66], ["Ta", -2.01, 1.68, 1.66], ["Ta", 0.0, -2.97, -1.35], ["Ta", 1.94, 2.31, -1.45], ["Ta", -1.95, 2.31, -1.45], ["Ta", -0.01, 0.13, 3.47], ["Ta", -0.01, 0.83, -3.4], ["Ta", 0.0, -3.28, 1.69], ["N", 0.0, -1.84, 3.22], ["N", 1.97, 3.24, 0.39]], "0, not settled": [["N", 0.01, -1.92, 0.28], ["N", -1.97, 0.58, -0.07], ["N", 1.97, 0.58, -0.07], ["N", 0.0, 1.1, 1.83], ["N", 0.0, 1.71, -1.63], ["N", 0.0, -1.21, -2.8], ["Ta", -2.01, 1.68, 1.68], ["Ta", 2.02, 1.68, 1.68], ["Ta", 0.0, -2.87, -1.39], ["Ta", 1.93, 2.28, -1.44], ["Ta", -1.93, 2.28, -1.44], ["Ta", -0.01, 0.74, -3.39], ["Ta", -0.01, 0.11, 3.48], ["N", 0.0, -1.85, 3.21], ["Ta", 0.01, -3.33, 1.68], ["N", 1.97, 3.23, 0.4]], "-3, not settled": [["N", 0.01, -1.87, 0.55], ["N", -1.91, 0.76, 0.07], ["N", 1.92, 0.76, 0.07], ["N", 0.0, -0.78, -2.03], ["N", 0.01, 1.32, 2.04], ["N", 0.0, 2.08, -1.59], ["Ta", 0.01, -2.53, -1.3], ["Ta", -1.89, 1.84, 1.87], ["Ta", 1.93, 1.84, 1.86], ["Ta", -0.01, 0.75, -3.23], ["Ta", -1.91, 2.47, -1.28], ["Ta", 1.91, 2.47, -1.29], ["N", 0.01, -1.75, 3.23], ["Ta", 0.01, -3.29, 1.84], ["Ta", 0.0, 0.11, 3.81], ["Ta", -3.81, 0.13, -0.07]]}}}, "notes": {"on all the methods": ["Charges from +1 to −3 were calculated, in a supercell of 80 atoms whose images lie 10.3 Å apart. There, at one mean-value k-point, away from Γ, VASP relaxed 128 defect structures with PBEsol, and then, with r²SCAN, the best at each charge that the defect held. A relaxation stops, often at its first step in the second functional, once it is predicted to gain under 4 meV more in the first or 8 meV in the second (16 after its first step), and that gain is counted. One that runs out of steps may have up to 50 meV left. The size correction (after Kumagai and Oba) uses a static permittivity of 34 to 57 by axis. Of the structures in PBEsol, 44 began from random distortions on the reported site, at charges of +1, 0, −1, −2 and −3. Where PBEsol left other forms near the best there, the lowest few were relaxed in r²SCAN too. Last, five in PBEsol began from the best structure of a nearby charge. That stage found no clearly lower state that is counted. Each of two sites of Ta had its own search through the charges. The numbers here are for the site Ta2, on which the defect costs least in r²SCAN, to within 0.05 eV, at a charge of 0.", "The levels on the other site are only for information, and are from r²SCAN's energies in the first supercell, counted from HSE06's valence-band top. On Ta1 it costs 0.18 eV less in mid-gap, and has (+3/+2) at 0.44 eV; (+2/−3) at 0.97 eV.", "This Zn has no valence electron left to give once the defect's charge is −3, so at +1 the further holes are on the host's atoms.", "Only the nearest neighbours are listed, so longer bonds may be left out.", "An element's sites are numbered in the order in which the structure lists them.", "Every value leaves out spin–orbit coupling, which in r²SCAN hardly changes the host's gap.", "The host was relaxed with its symmetry kept. On a coarser k-mesh that both codes took, VASP's gap with the supercell's PAW files differs from our DFT code's in HSE06 by −0.074 eV (−3.2%), and in DD-RSH-CAM by −0.147 eV (−6.4%). The conduction-band bottom is set by our DFT code's gap, so depths below it from VASP's cells would change by as much against VASP's own.", "DD-RSH-CAM's share of exact exchange comes from the electronic permittivity in r²SCAN, and wasn't made self-consistent. Fitted to the screening in the random-phase approximation on r²SCAN's bands, its inverse range is 1.43 Å⁻¹.", "The search can still miss a lower structure. In 91 settled defects of a random sample, twelve further random starting structures at each charge that they held lowered the least energy at some Fermi level by over 0.1 eV in 11, in r²SCAN's first supercell. The median of those falls was 0.4 eV (17% of the gap), and the largest 1.9 eV. Counting unstable charges too, 27 of 424 states fell by over 0.1 eV. This record's values include no such further random structures.", "To scale any error here, 0.1 eV is 4.4% of this crystal's gap in HSE06. The tests and other runs of ours that the methods' notes cite mostly used earlier builds of the programs."], "on r²SCAN": ["Aligned by the mean electrostatic potential, HSE06's valence-band top lies 0.42 eV below r²SCAN's, and its conduction-band bottom 0.26 eV above r²SCAN's, whose gap is 1.58 eV with the supercell's settings. Unless it is said below, a deep level stays put while those edges move, so its depth changes by that edge's shift.", "With r²SCAN, VASP also relaxed the states that are stable or nearly so in a larger supercell, of 160 atoms whose images lie 12.9 Å apart, and corrected them likewise. That changed their energies by +0.04 eV at +1, +0.08 eV at 0, +0.11 eV at −1, +0.07 eV at −2 and +0.05 eV at −3. The results include those changes, while the structures and the relaxation that follows a capture are the first cell's. Any other charge takes the change of the nearest one that was repeated. Counting from the valence-band top, the first cell alone gave (+1/0) at 0.93 eV; (0/−3) at 1.12 eV. Not all of that is settled.", "At a charge of −3, it has 4 N at 1.95 to 2.18 Å, where Ta had 6 N at 1.95 to 2.26 Å (of which 2 N are now 2.44 to 2.62 Å away). At a charge of 0, with one unpaired electron and 75% of the atoms' spin on two N, it has 5 N at 1.94 to 2.36 Å, where Ta had 6 N at 1.95 to 2.26 Å (of which 1 N is now 3.05 Å away), and 2 N atoms have moved 0.7 to 0.8 Å off their sites, and two N have formed a bond of 1.37 Å. At a charge of +1, it has 5 N at 1.94 to 2.46 Å, where Ta had 6 N at 1.95 to 2.26 Å (of which 1 N is now 3.07 Å away), and lies 0.3 Å off the site, and 2 N atoms have moved 0.7 to 0.8 Å off their sites, and two N have formed a bond of 1.26 Å.", "By these energies the crystal can't form from N₂ at 1000 K and 1 bar (−1.03 eV for N), so the growth that needs the least of that gas is taken, whether or not it is the best.", "At a charge of +1 the defect can capture an electron from the conduction-band bottom, which frees 1.30 eV. The atoms then move, by 2.8 amu^½ Å in mass-weighted distance, and give 0.70 eV to phonons, so the emission peaks at 0.60 eV. Of that relaxation, 0.13 eV is the correction for the cell's size, mostly for the ions' polarisation beyond it. The motion and its forces are only those within the cell. By the forces that set off that motion, the phonons' mean energy is 91 meV. That makes the band 0.59 eV wide at half its height in the cold, and 0.61 eV at 300 K. The two states' parabolas cross 0.13 eV up, which is the classical barrier to capture without light. Any error in HSE06's gap passes into these energies. Stiff modes rule the phonons' mean energy, and far softer ones the atoms' motion, so that Huang–Rhys factor can't be trusted. By these energies so much of what the capture frees goes to phonons that it would hardly give light, so its peak and width are only for information. In our tests of an earlier version of this method in GaN, emission peaks were 0.15 to 0.9 eV too low, or 4 to 26% of its gap.", "The closed shell at a charge of −1 came out unstable beside a stable open one, from whose structure it may not have been started. So a lower form or spin of it may have been missed, and its energy and levels aren't settled. That charge may be the lowest in mid-gap, so the energy there isn't settled.", "These numbers aren't settled, and are only for information. The charges that came out stable are +1, 0 and −3. With the Fermi level at the valence-band top, the formation energy came out at 6.15 eV at a charge of −1. Counted from the valence-band top, the runs put the level (0/−3) at 1.11 eV. In mid-gap the formation energy came out at 4.77 eV.", "Its structure at a charge of −1 isn't described here, and may differ by bonds that are broken or made.", "The chemical potentials rest on energies at 0 K in r²SCAN, by our DFT code, of the elements, the host and any competing phases, each relaxed within its symmetry and searched for lower magnetic states in small cells. Those phases were picked from lists of known and predicted crystals by earlier calculations and learned potentials' estimates, so one may have been missed. Unmeasured cells that seem to be only the host with a little of the guest weren't counted.", "The potentials depend on a compound of which our lists have no measured structure. If it isn't really so stable, the defect would usually cost less."], "on HSE06": ["Our DFT code then relaxed the perfect cell and six of the defect's structures in HSE06, on the same lattice. The perfect cell's atoms moved by up to 0.01 Å, which gained 0.03 eV, and the defect's structures were given the same moves beforehand. The valence-band top and the gap of 2.27 eV are HSE06's by our DFT code for the crystal's own cell, whose atoms were relaxed likewise, but on a k-mesh and with its symmetry kept. That hardly changed the gap.", "The study in r²SCAN has these doubts. The closed shell at a charge of −1 came out unstable beside a stable open one, from whose structure it may not have been started. So a lower form or spin of it may have been missed, and its energy and levels aren't settled. That charge may be the lowest in mid-gap, so the energy there isn't settled. The hybrid started only from its structures, so a level beside a charge of −1 isn't settled here either.", "At each structure's end our DFT code searched for a lower electronic state, with the net spin free. The atoms were held in that search, so it can miss a state that is lower only once they have moved. For the states that count it found none more than 0.03 eV lower.", "With r²SCAN, VASP also relaxed the states that are stable or nearly so in a larger supercell, of 160 atoms whose images lie 12.9 Å apart, and corrected them likewise. That changed their energies by +0.04 eV at +1, +0.08 eV at 0, +0.11 eV at −1, +0.07 eV at −2 and +0.05 eV at −3. HSE06 wasn't run in that cell, and its energies at those charges are given the same changes. Any other charge takes the change of the nearest one that was repeated.", "As the Fermi level rises through the gap, the defect's charge seems to go from +1 to 0, then −3. (+1/0) lies 1.15 eV above the valence-band top and 1.12 eV below the conduction-band bottom. (0/−3) isn't settled, and came out 1.23 eV above the valence-band top and 1.04 eV below the conduction-band bottom. It takes more than one electron at once (negative U), and there the charge −1 lies 0.22 eV higher and −2 lies 0.56 eV higher.", "Counting from the valence-band top, the study from r²SCAN's energies, in the same gap, has (+1/0) at 0.97 eV; (0/−3) at 1.11 eV. Not all of that study's levels are settled.", "At a charge of −3, it has 4 N at 1.96 to 2.18 Å, where Ta had 6 N at 1.95 to 2.25 Å (of which 2 N are now 2.43 to 2.61 Å away). At a charge of 0, with one unpaired electron and 72% of the atoms' spin on two N, it has 5 N at 1.96 to 2.37 Å, where Ta had 6 N at 1.95 to 2.25 Å (of which 1 N is now 3.06 Å away), and 2 N atoms have moved 0.7 to 0.8 Å off their sites, and two N have formed a bond of 1.34 Å. At a charge of +1, it has 4 N at 1.96 to 2.12 Å, where Ta had 6 N at 1.95 to 2.25 Å (of which 2 N are now 2.48 to 3.10 Å away), and lies 0.3 Å off the site, and 2 N atoms have moved 0.8 Å off their sites, and two N have formed a bond of 1.24 Å.", "The defect's own relaxation in HSE06 gained 0.10 eV at +1, 0.07 eV at 0, 0.03 eV at −1, 0.06 eV at −2 and 0.02 eV at −3.", "At a charge of 0 the defect can capture a hole from the valence-band top, which frees 1.15 eV. The atoms then move, by 3.0 amu^½ Å in mass-weighted distance, and give 0.89 eV to phonons, so the emission peaks at 0.26 eV. Of that relaxation, 0.12 eV is the correction for the cell's size, mostly for the ions' polarisation beyond it. The motion and its forces are only those within the cell. By the forces that set off that motion, the phonons' mean energy is 97 meV. That makes the band 0.69 eV wide at half its height in the cold, and 0.71 eV at 300 K. The two states' parabolas cross 0.02 eV up, which is the classical barrier to capture without light. Any error in HSE06's gap passes into these energies. Stiff modes rule the phonons' mean energy, and far softer ones the atoms' motion, so that Huang–Rhys factor can't be trusted. By these energies so much of what the capture frees goes to phonons that it would hardly give light, so its peak and width are only for information. This hybrid's light, as it's calculated here, wasn't checked against measurement.", "The search can miss holes that are trapped on separate anions, and the hybrid was given a further start for them only where its notes say so, on one choice of atoms. So a state with several holes may lie lower than any here, by some tenths of an eV or more, which would move or add levels on the valence band's side."], "on DD-RSH-CAM": ["Our DFT code then relaxed the perfect cell and six of the defect's structures in DD-RSH-CAM, on the same lattice. The perfect cell's atoms moved by up to 0.01 Å, which gained 0.04 eV, and the defect's structures were given the same moves beforehand. The valence-band top and the gap of 2.31 eV are DD-RSH-CAM's by our DFT code for the crystal's own cell, whose atoms were relaxed likewise, but on a k-mesh and with its symmetry kept. That widened the gap by 0.01 eV. DD-RSH-CAM's share of exact exchange falls from 100% at short range to 11% at long range, which is the inverse of the crystal's electronic permittivity, and is half way between at 0.3 Å. Where a band edge is made of d levels whose shell isn't full, DD-RSH-CAM's gap can be far too wide: by 1 to 3 eV in the monoxides from MnO to NiO (Liu et al., 2020, J. Phys.: Condens. Matter 32, 015502). In our tests it is 0.7 eV too wide in TiO₂, whose shell is empty, and in LiCoO₂, whose cobalt has no moment, it is 6.5 eV where HSE06 gives 4.2.", "The study in r²SCAN has these doubts. The closed shell at a charge of −1 came out unstable beside a stable open one, from whose structure it may not have been started. So a lower form or spin of it may have been missed, and its energy and levels aren't settled. That charge may be the lowest in mid-gap, so the energy there isn't settled. The hybrid started only from its structures, so a level beside a charge of −1 isn't settled here either.", "At each structure's end our DFT code searched for a lower electronic state, with the net spin free. The atoms were held in that search, so it can miss a state that is lower only once they have moved. For the states that count it found none more than 0.03 eV lower.", "With r²SCAN, VASP also relaxed the states that are stable or nearly so in a larger supercell, of 160 atoms whose images lie 12.9 Å apart, and corrected them likewise. That changed their energies by +0.04 eV at +1, +0.08 eV at 0, +0.11 eV at −1, +0.07 eV at −2 and +0.05 eV at −3. DD-RSH-CAM wasn't run in that cell, and its energies at those charges are given the same changes. Any other charge takes the change of the nearest one that was repeated.", "As the Fermi level rises through the gap, the defect's charge seems to go from +1 to 0, then −3. (+1/0) lies 1.23 eV above the valence-band top and 1.08 eV below the conduction-band bottom. (0/−3) isn't settled, and came out 1.30 eV above the valence-band top and 1.01 eV below the conduction-band bottom. It takes more than one electron at once (negative U), and there the charge −1 lies 0.24 eV higher and −2 lies 0.51 eV higher.", "Counting from the valence-band top, the study from r²SCAN's energies, in HSE06's gap of 2.3 eV, has (+1/0) at 0.97 eV; (0/−3) at 1.11 eV. That puts (+1/0) 1.30 eV and (0/−3) 1.16 eV below HSE06's conduction-band bottom. Not all of that study's levels are settled.", "At a charge of −3, it has 5 N at 1.98 to 2.40 Å, where Ta had 6 N at 1.94 to 2.25 Å (of which 1 N is now 2.59 Å away). At a charge of 0, with one unpaired electron and 73% of the atoms' spin on two N, it has 5 N at 1.98 to 2.34 Å, where Ta had 6 N at 1.94 to 2.25 Å (of which 1 N is now 3.04 Å away), and 2 N atoms have moved 0.7 to 0.8 Å off their sites, and two N have formed a bond of 1.34 Å. At a charge of +1, it has 5 N at 1.97 to 2.44 Å, where Ta had 6 N at 1.94 to 2.25 Å (of which 1 N is now 3.09 Å away), and lies 0.3 Å off the site, and 2 N atoms have moved 0.8 Å off their sites, and two N have formed a bond of 1.23 Å.", "The defect's own relaxation in DD-RSH-CAM gained 0.13 eV at +1, 0.09 eV at 0, 0.07 eV at −1, 0.09 eV at −2 and 0.04 eV at −3.", "At a charge of 0 the defect can capture a hole from the valence-band top, which frees 1.23 eV. The atoms then move, by 3.0 amu^½ Å in mass-weighted distance, and give 0.89 eV to phonons, so the emission peaks at 0.34 eV. Of that relaxation, 0.12 eV is the correction for the cell's size, mostly for the ions' polarisation beyond it. The motion and its forces are only those within the cell. By the forces that set off that motion, the phonons' mean energy is 98 meV. That makes the band 0.70 eV wide at half its height in the cold, and 0.71 eV at 300 K. The two states' parabolas cross 0.03 eV up, which is the classical barrier to capture without light. Any error in DD-RSH-CAM's gap passes into these energies. Stiff modes rule the phonons' mean energy, and far softer ones the atoms' motion, so that Huang–Rhys factor can't be trusted. By these energies so much of what the capture frees goes to phonons that it would hardly give light, so its peak and width are only for information. This hybrid's light, as it's calculated here, wasn't checked against measurement.", "The search can miss holes that are trapped on separate anions, and the hybrid was given a further start for them only where its notes say so, on one choice of atoms. So a state with several holes may lie lower than any here, by some tenths of an eV or more, which would move or add levels on the valence band's side."]}, "run_times": ["HSE06 single point, with a search for lower states, in our DFT code, 2 runs (80 atoms): 285 to 674 s each on 8 vCPUs (AMD EPYC).", "HSE06 relaxation, with a search for lower states, in our DFT code, 7 runs (80 atoms): 453 to 2,753 s each on 8 vCPUs (AMD EPYC).", "HSE06 band edges of the host in our DFT code (16 atoms): 33 s on 16 vCPUs (AMD EPYC).", "HSE06 relaxation of the host's own cell in our DFT code (16 atoms): 104 s on 8 vCPUs (AMD EPYC).", "HSE06 band edges of the host in our DFT code (16 atoms): 78 s on 8 vCPUs (AMD EPYC).", "DD-RSH-CAM single point, with a search for lower states, in our DFT code, 2 runs (80 atoms): 415 to 1,794 s each on 8 vCPUs (AMD EPYC, Intel Xeon).", "DD-RSH-CAM relaxation, with a search for lower states, in our DFT code, 7 runs (80 atoms): 1,071 to 3,815 s each on 8 vCPUs (AMD EPYC, Intel Xeon).", "DD-RSH-CAM band edges of the host in our DFT code (16 atoms): 43 s on 16 vCPUs (AMD EPYC).", "DD-RSH-CAM relaxation of the host's own cell in our DFT code (16 atoms): 138 s on 8 vCPUs (AMD EPYC).", "DD-RSH-CAM band edges of the host in our DFT code (16 atoms): 245 s on 8 vCPUs (Intel Xeon).", "HSE06 single point of a reference in our DFT code, 2 runs (1 to 2 atoms): 34 to 49 s each on 8 vCPUs (AMD EPYC).", "r²SCAN single point, with a search for lower states, in our DFT code, 4 runs (80 atoms): 65 to 217 s each on 8 vCPUs (AMD EPYC, Intel Xeon).", "r²SCAN single point of a reference in our DFT code, 2 runs (1 to 2 atoms): 5 to 8 s each on 8 vCPUs (AMD EPYC).", "G₀W₀ of the host in our DFT code (16 atoms): 69 s on 16 vCPUs (Intel Xeon).", "G₀W₀ of a doped supercell in our DFT code (80 atoms): 192 s on 16 vCPUs (Intel Xeon)."]}